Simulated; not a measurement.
{"formula": "Ni7AlGe2", "space_group": "I4/mmm", "property": "optical response and colour of a metal", "method": {"name": "r²SCAN", "program": "dft", "known_error": "In our tests on 21 metals, its reflectance near 633 nm missed the measured one by 4 percentage points in the median, but by 19 to 28 in copper, TiN and AuAl₂, and in an earlier test by 38 in VN."}, "notes": ["The spectrum is that of independent particles, without local fields or spin–orbit coupling. The free electrons' damping isn't calculated, but taken as 0.1 eV. The transitions between bands are smeared by 0.1 eV, and their lifetimes, which would smooth peaks and dips, are left out.", "A reflectance is a flat surface's at normal incidence, and the colour is that of its mirror reflection in daylight. They and ε are means over polarisations. The film is free-standing and has that mean ε, and the sunlight is AM1.5G. The sphere is far smaller than the wavelength, and a value for a range is a mean over photon energy.", "The lowest plasmon is taken as the first energy at which ε₁ rises through zero with an ε₂ under 2, or under 5 if that zero is sharp. The strongest peak of energy loss can lie far higher. Over 8 eV ε₁ often grazes zero, so the plasmon can be many eV wide, and another zero could have counted. Its energy hasn't been tested against measurement."], "structure": {"cell": {"a": 3.685, "c": 18.05}, "sites": [["Ni", "2a", 0, 0, 0], ["Ni", "4d", 0, 0.5, 0.25], ["Ni", "8g", 0, 0.5, 0.0919], ["Al", "2b", 0, 0, 0.5], ["Ge", "4e", 0, 0, 0.1702]], "relaxed_in": "r²SCAN", "starting_structure": "a calculated one from the Alexandria database"}, "values": {"unscreened_plasma_energy_of_free_electrons_eV": 3.51, "least_unscreened_plasma_energy_over_polarisations_eV": 3.31, "polarisation_of_plasmon_and_onset": "along c", "lowest_plasmon_eV": 17.48, "interband_onset_eV": null, "reflectance_percent": {"450 nm": 51, "550 nm": 59, "633 nm": 64, "650 nm": 65}, "permittivity_at_633_nm": {"ε1": -9.3, "ε2": 17}, "interband_ε2": {"0.5 eV": 114, "0.75 eV": 51, "1 eV": 58, "1.25 eV": 45, "1.5 eV": 28, "2 eV": 16, "3 eV": 9.7, "5 eV": 6.5}, "plasmonic_quality_−ε1/ε2_at_633_nm": 0.54, "colour_CIELAB": {"L*": 81, "a*": 2, "b*": 8, "C*": 8}, "sunlight_absorbed_by_an_opaque_piece_percent": 36, "daylight_through_a_10_nm_film_percent": 29, "width_of_hyperbolic_range_eV": 0.0, "absorption_of_a_small_sphere_in_water_um2_per_um3": {"400 to 700 nm": 21, "700 to 1350 nm": 3.9}, "mean_interband_ε2_from_800_to_2500_nm": 53}, "ground_state": {"method": "r²SCAN", "program": "dft", "energy_above_hull_meV_per_atom": 87, "magnetic_order": "none"}, "notes_on_the_results": {"notes": ["The free electrons' plasma energy is 3.51 eV (3.3 across c and 3.9 along c). The plasmon is given for light polarised along c, where the crystal conducts best. That polarisation's ε₁ first rises through zero at 0.73 eV, but with an ε₂ of 59 that is too damped to count as a plasmon. The lowest zero that is sharp, or has little loss, is the plasmon at 17.48 eV.", "Up to 8 eV, the mean ε₂ of the transitions between bands has a local peak of 132 at 0.4 eV. For light polarised along c, the ε₂ of the transitions between bands is already over 1 at 0.3 eV, the lowest energy that is looked at, so no onset is given. A clear window, in which it stays under 1 just above the plasmon, is looked for only where the plasmon lies under 5 eV.", "At 633 nm, depending on the polarisation, it reflects 62% across c and 68% along c, a contrast of 7 points by the unrounded values.", "The absorption of a small sphere of it in water has no strong, clear peak between 0.5 and 5 eV, but rises to 69 μm² per μm³ by 5 eV. The sphere's plasmon needs ε₁ near −3.5 and a small ε₂.", "From 3.89 eV to 4.14 eV, ε₁ is negative for one polarisation and positive for another, and that is the widest of several such stretches. But to count as hyperbolic it has to be larger in size than ε₂ in both, and no such range is 0.05 eV wide. Within that stretch it comes nearest at 4.00 eV, where ε is 0.79 + 8.2i across c and −0.96 + 8.5i along c."]}, "run_times": {"this_property": ["r²SCAN single point with independent-particle optics (10 atoms, 576 k-points, 156 bands, k·p interpolation between the k-points): 2.9 min on 4 vCPUs (Intel Xeon)."]}}